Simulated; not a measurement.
{"formula": "Sr3B2N4", "space_group": "Immm", "property": "electric field gradients and quadrupole couplings", "method": {"name": "r²SCAN", "program": "dft", "known_error": "In our tests on 74 crystals, 83 quadrupole couplings of various elements lay typically 10% from the measured ones, and within 25% four times in five, though small ones can be far off."}, "notes": ["The gradients are for atoms at rest. Vzz is the tensor's principal value of largest size. A coupling is the size of eQVzz/h, for the isotope's tabulated quadrupole moment Q (Stone, IAEA, INDC(NDS)-0833, 2021). A site's number counts its element's sites in the structure's order.", "The remaining notes are on the crystal's structure and ground state.", "The gap in r²SCAN is typically 20 to 30% too narrow, by our tests."], "caution": "The crystal's structure or ground state is in some doubt; see the notes after the results.", "structure": {"cell": {"a": 3.79, "b": 6.805, "c": 11.191}, "sites": [["Sr", "2a", 0, 0, 0], ["Sr", "4j", 0.5, 0, 0.2989], ["B", "4h", 0, 0.2206, 0.5], ["N", "8l", 0, 0.2477, 0.3815]], "relaxed_in": "r²SCAN", "starting_structure": "a calculated one from the Open Quantum Materials Database"}, "values": {"sites": {"Sr1": {"Vzz_1e21_V_per_m2": 4.49, "asymmetry": 0.54, "isotope": "87Sr", "quadrupole_coupling_size_MHz": 33.1, "highest_NQR_line_MHz": 5.39}, "Sr2": {"Vzz_1e21_V_per_m2": -6.46, "asymmetry": 0.34, "isotope": "87Sr", "quadrupole_coupling_size_MHz": 47.6, "highest_NQR_line_MHz": 7.86}, "B": {"Vzz_1e21_V_per_m2": -3.44, "asymmetry": 0.02, "Vzz_axis": "along c (towards a neighbouring N)", "isotope": "11B", "quadrupole_coupling_size_MHz": 3.38, "highest_NQR_line_MHz": 1.69}, "N": {"Vzz_1e21_V_per_m2": -1.87, "asymmetry": 0.26, "isotope": "14N", "quadrupole_coupling_size_MHz": 0.923, "highest_NQR_line_MHz": 0.753}}}, "ground_state": {"method": "r²SCAN", "program": "dft", "energy_above_hull_meV_per_atom": 52, "magnetic_order": "none"}, "notes_on_the_results": {"notes": ["By Löwdin's projections, B's p orbital along the axis of Vzz holds 0.81 electrons, and the two across it 0.70 each on average. These counts move charge from anions to cations, so they compare only between sites with like neighbours, and to about 0.03 electron. In our tests an imbalance of under 0.2 electron followed the gradient poorly.", "The remaining notes are on the crystal's structure and ground state.", "The crystal lies 52 meV per atom above another structure of this formula, one from OQMD in space group P2_12_12_1."]}, "run_times": {"this_property": ["r²SCAN single point with electric field gradients (9 atoms, 300 k-points): 10 s on 4 vCPUs (Intel Xeon).", "r²SCAN single point (9 atoms, 300 k-points): 9 s on 4 vCPUs (AMD EPYC).", "Together these used 76 vCPU-seconds."]}}